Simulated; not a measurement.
{"formula": "Mg3MnO4", "space_group": "Pm-3m", "property": "magnetic ground state among collinear orders", "method": {"name": "r²SCAN+U (U = 1.7 eV on Mn)", "program": "dft", "known_error": "On oxides and halides with a U in our tests, it told rightly whether a magnet has a net moment or is an antiferromagnet in 158 of 184, missed measured ordered moments by 0.3 μB on average, and gave an order to 10 of 11 that really have none. Its competing phases and elements may have used any of our builds. Put on one zero, their energies agreed within 0.13 meV per atom in nine of ten, but about one magnetic run in fifty ended in another state."}, "notes": ["The moments are spins alone, and a site's is that within a sphere whose radius is about 0.4 of its atom's shortest bond.", "In our tests on oxides of divalent Mn or Ni, the gap in r²SCAN with a U was mostly too narrow, by up to 1.8 eV."], "caution": "Some of these results are doubtful; see the notes after them.", "values": {"magnetic_order": "antiferromagnetic", "kind_of_order_is_decided_in_this_method": true, "net_moment_μB_per_formula_unit": 0.0, "site_moments_μB": {"Mn": [4.15, -4.15]}, "list_of_orders": [{"order": "the ground state's order (spins opposed in all of the Mn–Mn pairs at 4.28 Å)", "energy_meV_per_magnetic_atom": -79}, {"order": "spins opposed in 2/3 of the Mn–Mn pairs at 4.28 Å", "energy_meV_per_magnetic_atom": -57}, {"order": "spins opposed in 1/3 of the Mn–Mn pairs at 4.28 Å", "energy_meV_per_magnetic_atom": -30}, {"order": "parallel spins", "energy_meV_per_magnetic_atom": 0}]}, "structure": {"cell": {"a": 4.285}, "sites": [["Mg", "3c", 0, 0.5, 0.5], ["Mn", "1a", 0, 0, 0], ["O", "1b", 0.5, 0.5, 0.5], ["O", "3d", 0.5, 0, 0]], "relaxed_in": "r²SCAN+U (U = 1.7 eV on Mn)", "starting_structure": "a calculated one from the Materials Project"}, "ground_state": {"method": "r²SCAN+U", "program": "dft", "energy_above_hull_meV_per_atom": 31}, "notes_on_the_results": {"notes": ["By their coarse meshes of k-points, the list's energies can be several meV off.", "Another structure of this formula, one from the Materials Project in space group I4/mmm, lies 7 meV per atom below the crystal.", "Spins are opposed in all of the Mn–Mn pairs at 4.28 Å and in none at 6.06 Å. The spins form alternating (111) layers, 2.5 Å apart. The pairs that O bridges at over 140° are Mn–O–Mn at 4.28 Å (180°), all opposed.", "This is the lowest state found from four collinear starts. The list's distances and energies, per Mn, are from rougher runs with fewer k-points, on the structure relaxed from parallel spins. With the full k-points, and relaxed only where that promised a gain, this state lies 79 meV per Mn below parallel spins. Relaxing this order promised next to no gain, so its structure is the one to which the parallel start relaxed."]}}